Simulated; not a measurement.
{"formula": "HfPt", "space_group": "Cmcm", "property": "relaxed structure and ground state", "method": {"name": "rVV10", "program": "VASP 6.6.1", "in_general": "The crystal is relaxed with density functional theory in VASP, a plane-wave PAW code, using rVV10, a nonlocal van der Waals functional, with spin. DFT starts from a learned potential's guess (PET-MAD or PET-OMat) where that lies near the starting structure, and from the starting structure too where the guess goes far. A few collinear magnetic orders are tried wherever a moment survives, and the relaxation keeps the starting symmetry unless such an order lowers it. All this is at 0 K, for perfectly ordered crystals, without zero-point energy, spin–orbit coupling or a Hubbard U. VASP gives the energies, forces and stresses, and our own optimiser moves the atoms and the cell, with the stress corrected for the finite cutoff."}, "values": {"volume_Å3_per_atom": 19.39, "density_g_per_cm3": 16.0, "formation_energy_eV_per_atom": -1.083, "band_gap_eV": 0.0, "magnetic_order": "none"}, "structure": {"cell": {"a": 3.419, "b": 10.424, "c": 4.351}, "sites": [["Hf", "4c", 0, 0.1423, 0.25], ["Pt", "4c", 0, 0.4066, 0.25]], "relaxed_in": "rVV10", "starting_structure": "a calculated one from the Materials Project", "before_relaxation": {"space_group": "Cmcm", "cell": {"a": 3.37, "b": 10.32, "c": 4.263}, "sites": [["Hf", "4c", 0, 0.1423, 0.25], ["Pt", "4c", 0, 0.4069, 0.25]]}}, "notes_on_the_results": {"notes": ["Relaxed HfPt: space group Cmcm, 4 atoms in the primitive cell, 19.39 Å³ per atom, 16.00 g/cm³", "Neighbours: Hf has 7 Pt (1 at 2.76, 4 at 2.81 and 2 at 2.99 Å) and 6 Hf (2 at 3.42 and 4 at 3.56 Å). Pt has 7 Hf (1 at 2.76, 4 at 2.81 and 2 at 2.99 Å) and 2 Pt at 2.92 Å.", "Formation energy: −1.083 eV per atom, from hcp Hf (space group P6_3/mmc) and fcc Pt (space group Fm-3m).", "Magnetism: no moments. No lower state came from starting with parallel spins.", "Band gap (rVV10): none, so it is a metal. The density of states at the Fermi level, averaged over about 0.1 eV, is 0.45 per eV per atom."]}, "run_times": {"this_calculation": ["VASP, rVV10 single point, 3 runs (4 atoms, light settings): from 24 s (72 k-points, spin-polarised) to 91 s (270 k-points) on 16 vCPUs, summing to 2.9 min.", "The learned potential PET-OMat, finite-difference Hessian to precondition DFT's relaxation, 2 runs (4 atoms): 12 to 13 s each on 4 vCPUs (AMD EPYC).", "VASP, rVV10 relaxation, 2 runs (4 atoms, 4 steps): 83 s (240 k-points) and 7.4 min (1,440 k-points) on 16 vCPUs.", "VASP, rVV10 single point with band energies (4 atoms, 576 k-points, bands at 262 k-points): 75 s on 16 vCPUs (AMD EPYC).", "Together these used 3.5 vCPU-hours."]}}